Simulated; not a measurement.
{"formula": "FeIn2S4", "space_group": "Fd-3m", "property": "Bader charges", "method": {"name": "r²SCAN, with Bader's analysis of the density", "program": "our DFT code", "known_error": "In our tests on over 100 crystals, our DFT code's and VASP's mean charges of an element differed by 0.01 e in the median, and by about 0.3 e at most, in perchlorates, where our DFT code's match a calculation with all the electrons."}, "notes": ["A Bader charge is not an oxidation state: in a salt it's usually smaller, and in an alloy it also counts how the atoms share the space.", "Our own script averages the atoms' charges, and gives any maximum of the density on a bond between two like atoms of a non-metal or metalloid to those atoms.", "The remaining notes are on the crystal's structure and ground state.", "r²SCAN can choose the wrong magnetic order, or give one to a crystal that really has none."], "caution": "The crystal's structure or ground state is in some doubt; see the notes after the results.", "values": {"mean_charges_e": {"Fe": 1.13, "In": 1.45, "S": -1.01}, "mean_basin_volumes_Å3": {"Fe": 14.2, "In": 14.8, "S": 26.7}}, "structure": {"origin_choice": 2, "cell": {"a": 10.64}, "sites": [["Fe", "8a", 0.125, 0.125, 0.125], ["In", "16d", 0.5, 0.5, 0.5], ["S", "32e", 0.2535, 0.2535, 0.2535]], "relaxed_in": "r²SCAN", "starting_structure": "a calculated one from the Alexandria database"}, "ground_state": {"method": "r²SCAN", "program": "our DFT code", "energy_above_hull_meV_per_atom": 16, "magnetic_order": "antiferromagnetic"}, "notes_on_the_results": {"notes": ["The remaining notes are on the crystal's structure and ground state.", "In its magnetic order, a distortion strains the crystal by up to 1.0% and shifts atoms by up to 0.01 Å, which is averaged out in the structure that is given.", "Calculated moments can open a gap as narrow as this crystal's in one that is really a metal, as r²SCAN's do in TaSe₂, though a real gap may also be wider."]}, "run_times": {"this_property": ["Our DFT code, r²SCAN single point with Bader charges (28 atoms, 72 k-points, spin-polarised): 31 s on 16 vCPUs (AMD EPYC)."]}}